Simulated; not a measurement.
{"formula": "Ba2Bi2CuZnF14", "space_group": "C2/c", "property": "relaxed structure and formation energy", "method": {"name": "r²SCAN", "program": "dft", "known_error": "On oxides and halides in our tests, it missed measured formation enthalpies by 0.07 eV per atom and volumes by 1% on average. Its competing phases and elements may have used any of our builds. Put on one zero, their energies agreed within 0.13 meV per atom in nine of ten, but about one magnetic run in fifty ended in another state."}, "notes": ["A learned potential took the relaxation's first steps, and DFT finished it. No distortion of lower symmetry was looked for, except any that an order of spins or orbitals brings, so the crystal may be unstable against one.", "The values with spin–orbit coupling rest on a further run, with no atom moved and the spins started along c. All the others leave it out. In our tests on four compounds of Pb, formation energies lay 0.12 eV per atom below measured enthalpies on average without the coupling, and 0.03 below with it.", "The hull is built from a list of measured and predicted phases of these elements, in the same method. Most of those were relaxed by a learned potential and then loosely by DFT, which in a few left the potential's cell as it was.", "In our tests the cohesive energies of 22 transition metals missed by 0.4 eV per atom on average, and a compound carries its elements' errors in proportion.", "Without spin–orbit coupling, which lowers free atoms of Tl, Pb, Bi and Po, the cohesive energy is too high.", "A label such as F1 counts that element's sites, in the structure's order.", "Our list of phases has no other structure of this formula, so none was compared.", "The relaxed crystal is itself among the listed phases, one from the Materials Project.", "r²SCAN can choose the wrong magnetic order, or give one to a crystal that really has none."], "caution": "Some of these results are doubtful; see the notes after them.", "values": {"formation_energy_eV_per_atom": -2.941, "energy_above_hull_meV_per_atom": 52, "cohesive_energy_eV_per_atom": 4.26, "band_gap_eV": 1.91, "gap_is_direct": true, "least_direct_gap_eV": 1.91, "density_g_per_cm3": 5.92, "volume_Å3_per_atom": 15.26, "magnetic_order": "ferromagnetic", "kind_of_order_is_decided_in_this_method": false, "net_moment_μB_per_formula_unit": 1.0, "formation_energy_with_spin_orbit_eV_per_atom": -2.883, "band_gap_with_spin_orbit_eV": 1.9, "dimensions_of_bonding": 3, "is_polar": false, "nearest_neighbours_Å": {"Cu–F": 1.9, "Zn–F": 1.92, "Bi–F": 2.2, "Ba–F": 2.64}, "neighbours": {"Ba": "10 F (9 at 2.64 to 2.89 and 1 at 3.44 Å) [1 more F at 3.82 Å]", "Bi": "7 F at 2.20 to 2.56 Å", "Cu": "6 F (2 at 1.90, 2 at 1.94 and 2 at 2.42 Å) [CuF₆ octahedron, uneven bonds, angles 85 to 95°]", "Zn": "6 F (2 at 1.92, 2 at 1.93 and 2 at 2.67 Å) [2 more F at 2.98 Å]", "F1 and F4": "1 Zn at 1.92 to 1.93 Å, 1 Bi at 2.30 to 2.41 Å (Zn–F–Bi 120°) and 1 Ba at 2.72 to 2.75 Å", "F2": "1 Cu at 1.90 Å, 1 Bi at 2.56 Å, 1 Ba at 2.64 Å and 1 Zn at 2.67 Å", "F3": "1 Cu at 1.94 Å, 1 Bi at 2.42 Å (Cu–F–Bi 103°) and 1 Ba at 2.86 Å", "F5": "1 Bi at 2.20 Å, 1 Cu at 2.42 Å (Bi–F–Cu 108°) and 2 Ba at 2.84 and 3.44 Å", "F6 and F7": "1 Bi at 2.21 Å and 2 Ba at 2.64 to 2.89 Å"}, "shortest_distances_of_other_pairs_Å": {"Bi–Cu": 3.41, "Bi–Zn": 3.66, "Ba–Bi": 3.85}, "lowest_mixture_of_other_formulas": [{"formula": "Ba4Bi3F17", "space_group": "P1", "share_of_atoms": 0.514, "formation_energy_eV_per_atom": -3.446, "structure_is_from": "the Materials Project"}, {"formula": "Ba2Zn7F18", "space_group": "P-1", "share_of_atoms": 0.193, "formation_energy_eV_per_atom": -2.968, "structure_is_from": "the Materials Project"}, {"formula": "CuF2", "space_group": "P2_1/c", "share_of_atoms": 0.15, "formation_energy_eV_per_atom": -1.833, "structure_is_from": "the Materials Project"}, {"formula": "BiF3", "space_group": "Pnma", "share_of_atoms": 0.143, "formation_energy_eV_per_atom": -2.612, "structure_is_from": "the Materials Project"}], "energy_above_that_mixture_meV_per_atom": 52}, "structure": {"cell": {"a": 14.426, "b": 5.127, "c": 16.508, "beta": 88.77}, "sites": [["Ba", "8f", 0.1817, 0.4144, 0.1319], ["Bi", "8f", 0.1077, 0.4535, 0.3797], ["Cu", "4a", 0, 0, 0], ["Zn", "4e", 0, 0.942, 0.25], ["F", "8f", 0.0185, 0.3353, 0.672], ["F", "8f", 0.0304, 0.1427, 0.1024], ["F", "8f", 0.0731, 0.3112, 0.5166], ["F", "8f", 0.1032, 0.173, 0.263], ["F", "8f", 0.1414, 0.1776, 0.941], ["F", "8f", 0.1777, 0.3324, 0.7799], ["F", "8f", 0.2431, 0.1111, 0.5984]], "relaxed_in": "r²SCAN", "before_relaxation": {"source": "a calculated one from the Materials Project", "space_group": "C2/c", "cell": {"a": 14.582, "b": 5.371, "c": 16.183, "beta": 90.06}, "sites": [["Ba", "8f", 0.1811, 0.4023, 0.1261], ["Bi", "8f", 0.1083, 0.449, 0.3771], ["Cu", "4a", 0, 0, 0], ["Zn", "4e", 0, 0.9384, 0.25], ["F", "8f", 0.0216, 0.3423, 0.6728], ["F", "8f", 0.0243, 0.1341, 0.1068], ["F", "8f", 0.0766, 0.2961, 0.5142], ["F", "8f", 0.105, 0.1673, 0.2625], ["F", "8f", 0.1467, 0.2203, 0.9539], ["F", "8f", 0.1792, 0.3278, 0.7806], ["F", "8f", 0.2463, 0.1465, 0.5983]]}}, "notes_on_the_results": {"notes": ["The lowest orders that were compared lie within 1 meV per magnetic atom of each other, so in this method the crystal would order only below about 10 K, if at all, unless other pairs of spins couple more strongly.", "Through its 10 F, Ba shares a face with 1 Bi, edges with 1 Ba, 3 Bi, 1 Cu and 1 Zn, and corners with 4 Ba, 1 Bi, 2 Cu and 1 Zn. Through its 7 F, Bi shares a face with 1 Ba, edges with 3 Ba, 1 Cu and 1 Zn, and corners with 1 Ba, 1 Cu and 1 Zn. Through its 6 F, Cu shares edges with 2 Ba and 2 Bi, and corners with 4 Ba, 2 Bi and 2 Zn. Through its 6 F, Zn shares edges with 2 Ba and 2 Bi, and corners with 2 Ba, 2 Bi and 2 Cu.", "The formation energy is relative to bcc Ba, rhombohedral Bi, fcc Cu, hcp Zn and F₂ molecules.", "The magnetic order is undecided, since the lowest states are too close to rank with confidence.", "The band gap is direct, at the zone-boundary point k = (1, 0, 0). Both edges of the gap belong to the minority spin. The valence bands are as high at Γ, to within 0.01 eV. Here k is in the reciprocal axes of the conventional cell.", "Without a U, the gap in r²SCAN of a compound with moments on an open d shell can be several times too narrow."]}, "run_times": {"relaxation_and_ground_state": ["The learned potential PET-MAD, first guess at the structure, which DFT may not use (40 atoms): 23 s on 4 vCPUs (AMD EPYC).", "r²SCAN single point, 19 runs: from 9 s (40 atoms, 25 k-points, light settings) to 70 s (160 atoms, 6 k-points, spin-polarised, light settings) on 16 vCPUs (AMD EPYC), summing to 9.6 min.", "r²SCAN relaxation (40 atoms, 24 k-points, spin-polarised, 8 steps): 52 s on 16 vCPUs (AMD EPYC).", "r²SCAN single point with band energies, 3 runs (40 atoms, spin-polarised): from 26 s (15 k-points, bands at 13 k-points) to 63 s (80 k-points, bands at 36 k-points) on 16 vCPUs (AMD EPYC), summing to 2.3 min.", "r²SCAN+SOC single point with band energies (40 atoms, 15 k-points, bands at 13 k-points): 74 s on 16 vCPUs (AMD EPYC).", "Together these used 3.8 vCPU-hours."]}}